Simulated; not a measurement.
{"formula": "ScTiSi", "space_group": "P-62m", "property": "relaxed structure and formation energy", "method": {"name": "r²SCAN", "program": "dft", "known_error": "On alloys and other crystals with few anions or none in our tests, it missed measured formation enthalpies by 0.05 eV per atom and volumes by 1.5% on average. Its competing phases and elements may have used any of our builds. Put on one zero, their energies agreed within 0.13 meV per atom in nine of ten, but about one magnetic run in fifty ended in another state."}, "notes": ["A learned potential took the relaxation's first steps, and DFT finished it. No distortion of lower symmetry was looked for, except any that an order of spins or orbitals brings, so the crystal may be unstable against one.", "The hull is built from a list of measured and predicted phases of these elements, in the same method. Most of those were relaxed by a learned potential and then loosely by DFT, which in a few left the potential's cell as it was.", "In our tests the cohesive energies of 22 transition metals missed by 0.4 eV per atom on average, and a compound carries its elements' errors in proportion.", "The states at the Fermi level are averaged over about 0.1 eV.", "A label such as Si1 counts that element's sites, in the structure's order.", "The formation energy is relative to hcp Sc (ferromagnetic in r²SCAN, unlike the real metal; the moments lower that metal by about 40 meV per Sc atom), ω-Ti (lower in r²SCAN than its usual form) and diamond Si.", "r²SCAN can give a metal moments that are too large, or that the real one lacks, and can choose the wrong order."], "structure": {"cell": {"a": 6.976, "c": 3.836}, "sites": [["Sc", "3f", 0.4077, 0, 0], ["Ti", "3g", 0.753, 0, 0.5], ["Si", "1a", 0, 0, 0], ["Si", "2d", "1/3", "2/3", 0.5]], "relaxed_in": "r²SCAN", "before_relaxation": {"source": "a calculated one from the Alexandria database", "space_group": "P-62m", "cell": {"a": 6.987, "c": 3.816}, "sites": [["Sc", "3f", 0.4086, 0, 0], ["Ti", "3g", 0.7542, 0, 0.5], ["Si", "1a", 0, 0, 0], ["Si", "2d", "1/3", "2/3", 0.5]]}}, "values": {"formation_energy_eV_per_atom": -0.673, "energy_above_hull_meV_per_atom": 65, "cohesive_energy_eV_per_atom": 5.13, "band_gap_eV": 0.0, "states_at_fermi_level_per_eV_per_atom": 0.74, "unenhanced_sommerfeld_coefficient_mJ_per_K2_per_mol_of_atoms": 1.75, "density_g_per_cm3": 3.73, "volume_Å3_per_atom": 17.96, "magnetic_order": "ferromagnetic", "kind_of_order_is_decided_in_this_method": true, "net_moment_μB_per_formula_unit": 1.07, "dimensions_of_bonding": 3, "is_polar": false, "nearest_neighbours_Å": {"Ti–Si": 2.58, "Sc–Si": 2.84}, "neighbours": {"Sc": "5 Si (1 at 2.84 and 4 at 2.85 Å), 6 Ti (2 at 3.08 and 4 at 3.14 Å) and 4 Sc at 3.66 Å", "Ti": "4 Si (2 at 2.58 and 2 at 2.68 Å), 2 Ti at 2.98 Å and 6 Sc (2 at 3.08 and 4 at 3.14 Å)", "Si1": "6 Ti at 2.58 Å and 3 Sc at 2.84 Å", "Si2": "3 Ti at 2.68 Å and 6 Sc at 2.85 Å"}, "shortest_distances_of_other_pairs_Å": {"Si–Si": 3.84}, "lowest_mixture_of_other_formulas": [{"formula": "Sc5Si3", "space_group": "P6_3/mcm", "share_of_atoms": 0.533, "formation_energy_eV_per_atom": -0.81, "structure_is_from": "the Materials Project"}, {"formula": "Ti2Si", "space_group": "I4/mcm", "share_of_atoms": 0.4, "formation_energy_eV_per_atom": -0.714, "structure_is_by_analogy": true}, {"formula": "Ti", "share_of_atoms": 0.067}], "energy_above_that_mixture_meV_per_atom": 44}, "notes_on_the_results": {"notes": ["The crystal lies 65 meV per atom above another structure of this formula, one built by analogy with a form of LuTiSi, in space group P4/nmm. That structure has a formation energy of −0.738 eV per atom and 18.2 Å³ per atom, and is listed with 6 atoms in its primitive cell. On its own mesh of k-points, that structure's gap is zero in r²SCAN."]}, "run_times": {"relaxation_and_ground_state": ["The learned potential PET-MAD, first guess at the structure, which DFT may not use (9 atoms): 13 s on 4 vCPUs (AMD EPYC).", "r²SCAN single point, 10 runs (9 atoms): from 15 s (225 k-points, light settings) to 75 s (672 k-points, spin-polarised) on 4 vCPUs (Intel Xeon), summing to 6.2 min.", "r²SCAN single point, 7 runs (18 atoms, spin-polarised): from 9 s (5×5×5 k-mesh, light settings) to 45 s (162 k-points, light settings) on 16 vCPUs, summing to 2.9 min.", "r²SCAN relaxation, 3 runs (spin-polarised): from 22 s (18 atoms, 112 k-points, 5 steps) to 49 s (18 atoms, 135 k-points, 9 steps) on 16 vCPUs, summing to 95 s.", "r²SCAN single point with band energies (9 atoms, 672 k-points, bands at 144 k-points, spin-polarised): 21 s on 16 vCPUs (AMD EPYC).", "Together these used 1.7 vCPU-hours."]}}